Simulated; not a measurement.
{"formula": "TiMnCo2Ir2In2", "space_group": "P-4m2", "property": "plasma frequency and Fermi velocity", "method": {"name": "r²SCAN", "program": "The DFT code and BoltzTraP2 26.3.1", "known_error": "In our tests on 28 metals, its plasma frequencies missed the measured ones by 13% in the median and were mostly too high, most of all in the magnets Fe and FeSn, at 1.7 and 2.6 times the measured."}, "notes": ["BoltzTraP2 interpolated the bands from 168 irreducible k-points. The sums over the Fermi surface are at 300 K, without spin–orbit coupling. The plasma frequency is Drude's, unscreened. All electrons are taken to have one mean free path λ, which isn't calculated. Correlations that make electrons heavier are left out.", "These are the figures of the magnetic order that is given, and can change much with that order.", "The remaining notes are on the crystal's structure and ground state.", "r²SCAN puts the magnetic metals Cr, Fe and Co too low in energy beside many of their compounds, so one that has been made can seem unstable, most of all where that element is among its competing phases.", "r²SCAN can give a metal moments that are too large, or that the real one lacks, and can choose the wrong order."], "structure": {"cell": {"a": 4.348, "c": 6.287}, "sites": [["Ti", "1a", 0, 0, 0], ["Mn", "1c", 0.5, 0.5, 0.5], ["Co", "2g", 0, 0.5, 0.2521], ["Ir", "2g", 0, 0.5, 0.7523], ["In", "1b", 0.5, 0.5, 0], ["In", "1d", 0, 0, 0.5]], "relaxed_in": "r²SCAN", "starting_structure": "a calculated one from the Open Quantum Materials Database"}, "values": {"plasma_frequency_eV": 2.82, "rms_fermi_velocity_1e5_m_per_s": 3.7, "resistivity_times_mean_free_path_1e-16_ohm_m2": 25.0, "lowest_plasma_frequency_eV": 2.07, "highest_plasma_frequency_eV": 3.12, "resistivity_times_mean_free_path_along_best_axis_1e-16_ohm_m2": 21.1, "resistivity_times_mean_free_path_along_worst_axis_1e-16_ohm_m2": 39.6, "spin_polarisation_of_current_percent": 37}, "ground_state": {"method": "r²SCAN", "program": "dft", "energy_above_hull_meV_per_atom": 76, "magnetic_order": "ferromagnetic"}, "notes_on_the_results": {"notes": ["The plasma frequency is 3.12 eV in the ab plane and 2.07 along c, with a root mean square of 2.82.", "The resistivity times λ is 21.1 × 10⁻¹⁶ Ω m² in the ab plane and 39.6 along c, with a harmonic mean of 25.0.", "The mean plasma frequency is 2.33 eV for the majority spin and 1.59 eV for the minority spin, which add in squares. In these sums the two spins have 0.18 and 0.14 states per eV and atom, with root-mean-square velocities of 4.09 and 3.14 × 10⁵ m/s. With one relaxation time, the current's spin polarisation is 37%, in favour of the majority spin."]}, "run_times": {"this_property": ["r²SCAN single point with band energies, 3 runs (8 atoms, 768 k-points, spin-polarised): from 23 s (bands at 168 k-points) to 49 s (bands at 75 k-points) on 16 vCPUs, summing to 99 s.", "BoltzTraP2, band interpolation and Boltzmann transport, 2 runs (8 atoms, 10 bands): 6 s (75 irreducible k-points) and 6 s (168 irreducible k-points) on 4 vCPUs (Intel Xeon).", "Together these used 27 vCPU-minutes."]}}